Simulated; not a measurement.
{"series": "Core levels after adsorption of O3 on the metals, nitrides and oxides that meet in selective deposition", "what_changes": "the surface", "about": "These values are gathered from the members' own records, and the series may have further members that aren't given here. A pair of members is compared in the methods that have both. The methods disagree on it if two put it in opposite orders, each by more than any stated margin, and it's otherwise too close to tell if one is within that margin. Signs are counted likewise. A percentage is null where the mean size is within the margin. Agreement between methods doesn't show that they're right.", "quantities": [{"quantity": "O 1s binding energy from the Fermi level, in eV", "methods_and_checks": ["Plane-wave PAW DFT in VASP 6.6.1, as the difference of total energies with and without a core hole, corrected on a surface for the hole's periodic images. Each functional takes the same structure, which r²SCAN+rVV10 in our DFT code relaxed, mostly from a learned potential's proposal. Each element's binding energies are tied to one measured line, so the functionals' agreement on their size shows little, and it's their changes between members that test them. The runs have a frozen core, and on our test molecules r²SCAN's 2p shifts of Al, Si, P and S were on average 6 to 7% larger than all-electron PySCF's, by up to 0.6 eV, and some metals' were off by as large a share or more. A small shift whose initial- and final-state parts nearly cancel can be off by a larger one. A member with unlike atoms of an element gives the sort that its note names. Unless the quantity names an element, that atom can be of another element from one member to the next, as the one that binds comes first. Outside metals each face has its own zero, its vacuum level, so a change of binding energy between faces includes that of their potentials, and spectra wouldn't show it as it stands. Members can differ in their site and coverage, and their own records have the known errors."], "members": [{"member": "bare Cu(111)", "note": "1s of O in O3, bonded to O, and to 2 Cu of the surface", "r²SCAN": 530.72, "RPBE": 530.76, "PBEsol": 530.96}, {"member": "bare Co(0001)", "note": "1s of O in O3, bonded to O, and to Co of the surface", "r²SCAN": 530.61, "RPBE": 530.62, "PBEsol": 530.81}, {"member": "Ru(0001), with a quarter layer of O in hcp hollows (2×2)", "note": "1s of O in O3, bonded to O, and to 2 Ru of the surface", "r²SCAN": 531.15, "RPBE": 531.21, "PBEsol": 531.43}, {"member": "bare TiN(100)", "note": "1s of O in O3, bonded to O, and to Ti of the surface; its sort is unchecked against measurements", "r²SCAN": 530.94, "RPBE": 530.87, "PBEsol": 531.01}, {"member": "TiN(111), with a full layer of O in the places of the next N, and H on one O in three", "note": "1s of O in O3, bonded to O, and to Ti of the surface; its sort is unchecked against measurements", "r²SCAN": 531.36, "RPBE": 531.23, "PBEsol": 531.37}], "agreement": {"margin": 0.1, "all methods": {"on_each_member's_sign": {"agree": 5, "disagree": 0}, "on_each_pair's_order": {"agree": 8, "disagree": 0, "too_close_to_tell": 2}}, "RPBE against r²SCAN": {"on_each_member's_sign": {"agree": 5, "disagree": 0}, "on_each_pair's_order": {"agree": 9, "disagree": 0, "too_close_to_tell": 1}, "mean_difference": -0.018, "mean_absolute_difference_as_percent_of_the_mean_size": 0.0, "mean_absolute_difference_in_changes_between_members_as_percent_of_their_mean_size": 25.4}, "PBEsol against r²SCAN": {"on_each_member's_sign": {"agree": 5, "disagree": 0}, "on_each_pair's_order": {"agree": 8, "disagree": 0, "too_close_to_tell": 2}, "mean_difference": 0.16, "mean_absolute_difference_as_percent_of_the_mean_size": 0.0, "mean_absolute_difference_in_changes_between_members_as_percent_of_their_mean_size": 36.8}}}, {"quantity": "shift from free O3's O bonded to O, in eV", "methods_and_checks": ["Plane-wave PAW DFT in VASP 6.6.1, as the difference of total energies with and without a core hole, corrected on a surface for the hole's periodic images. Each functional takes the same structure, which r²SCAN+rVV10 in our DFT code relaxed, mostly from a learned potential's proposal. Each element's binding energies are tied to one measured line, so the functionals' agreement on their size shows little, and it's their changes between members that test them. The runs have a frozen core, and on our test molecules r²SCAN's 2p shifts of Al, Si, P and S were on average 6 to 7% larger than all-electron PySCF's, by up to 0.6 eV, and some metals' were off by as large a share or more. A small shift whose initial- and final-state parts nearly cancel can be off by a larger one. A member with unlike atoms of an element gives the sort that its note names. Unless the quantity names an element, that atom can be of another element from one member to the next, as the one that binds comes first. Outside metals each face has its own zero, its vacuum level, so a change of binding energy between faces includes that of their potentials, and spectra wouldn't show it as it stands. Members can differ in their site and coverage, and their own records have the known errors."], "members": [{"member": "bare Cu(111)", "note": "1s of O in O3, bonded to O, and to 2 Cu of the surface; counted from free O3's O bonded to O", "r²SCAN": -6.18, "RPBE": -6.2, "PBEsol": -5.89}, {"member": "bare Co(0001)", "note": "1s of O in O3, bonded to O, and to Co of the surface; counted from free O3's O bonded to O", "r²SCAN": -6.13, "RPBE": -6.17, "PBEsol": -5.86}, {"member": "Ru(0001), with a quarter layer of O in hcp hollows (2×2)", "note": "1s of O in O3, bonded to O, and to 2 Ru of the surface; counted from free O3's O bonded to O", "r²SCAN": -5.39, "RPBE": -5.34, "PBEsol": -5.04}, {"member": "bare TiN(100)", "note": "1s of O in O3, bonded to O, and to Ti of the surface; counted from free O3's O bonded to O; its sort is unchecked against measurements", "r²SCAN": -8.1, "RPBE": -8.08, "PBEsol": -7.86}, {"member": "TiN(111), with a full layer of O in the places of the next N, and H on one O in three", "note": "1s of O in O3, bonded to O, and to Ti of the surface; counted from free O3's O bonded to O; its sort is unchecked against measurements", "r²SCAN": -6.91, "RPBE": -7.0, "PBEsol": -6.85}], "agreement": {"margin": 0.1, "all methods": {"on_each_member's_sign": {"agree": 5, "disagree": 0}, "on_each_pair's_order": {"agree": 9, "disagree": 0, "too_close_to_tell": 1}}, "RPBE against r²SCAN": {"on_each_member's_sign": {"agree": 5, "disagree": 0}, "on_each_pair's_order": {"agree": 9, "disagree": 0, "too_close_to_tell": 1}, "mean_difference": -0.016, "mean_absolute_difference_as_percent_of_the_mean_size": 0.7, "mean_absolute_difference_in_changes_between_members_as_percent_of_their_mean_size": 5.5}, "PBEsol against r²SCAN": {"on_each_member's_sign": {"agree": 5, "disagree": 0}, "on_each_pair's_order": {"agree": 9, "disagree": 0, "too_close_to_tell": 1}, "mean_difference": 0.242, "mean_absolute_difference_as_percent_of_the_mean_size": 3.7, "mean_absolute_difference_in_changes_between_members_as_percent_of_their_mean_size": 10.2}}}, {"quantity": "shift from free O3's O bonded to 2 O, in eV", "methods_and_checks": ["Plane-wave PAW DFT in VASP 6.6.1, as the difference of total energies with and without a core hole, corrected on a surface for the hole's periodic images. Each functional takes the same structure, which r²SCAN+rVV10 in our DFT code relaxed, mostly from a learned potential's proposal. Each element's binding energies are tied to one measured line, so the functionals' agreement on their size shows little, and it's their changes between members that test them. The runs have a frozen core, and on our test molecules r²SCAN's 2p shifts of Al, Si, P and S were on average 6 to 7% larger than all-electron PySCF's, by up to 0.6 eV, and some metals' were off by as large a share or more. A small shift whose initial- and final-state parts nearly cancel can be off by a larger one. A member with unlike atoms of an element gives the sort that its note names. Unless the quantity names an element, that atom can be of another element from one member to the next, as the one that binds comes first. Outside metals each face has its own zero, its vacuum level, so a change of binding energy between faces includes that of their potentials, and spectra wouldn't show it as it stands. Members can differ in their site and coverage, and their own records have the known errors."], "members": [{"member": "bare Cu(111)", "note": "1s of O in O3, bonded to 2 O; counted from free O3's O bonded to 2 O", "r²SCAN": -10.23, "RPBE": -10.2, "PBEsol": -9.98}, {"member": "bare Co(0001)", "note": "1s of O in O3, bonded to 2 O; counted from free O3's O bonded to 2 O", "r²SCAN": -9.69, "RPBE": -9.6, "PBEsol": -9.34}, {"member": "Ru(0001), with a quarter layer of O in hcp hollows (2×2)", "note": "1s of O in O3, bonded to 2 O; counted from free O3's O bonded to 2 O", "r²SCAN": -9.86, "RPBE": -9.77, "PBEsol": -9.56}, {"member": "bare TiN(100)", "note": "1s of O in O3, bonded to 2 O; counted from free O3's O bonded to 2 O; its sort is unchecked against measurements", "r²SCAN": -11.7, "RPBE": -11.6, "PBEsol": -11.42}, {"member": "TiN(111), with a full layer of O in the places of the next N, and H on one O in three", "note": "1s of O in O3, bonded to 2 O, and to Ti of the surface; counted from free O3's O bonded to 2 O; its sort is unchecked against measurements", "r²SCAN": -9.75, "RPBE": -9.73, "PBEsol": -9.59}], "agreement": {"margin": 0.1, "all methods": {"on_each_member's_sign": {"agree": 5, "disagree": 0}, "on_each_pair's_order": {"agree": 8, "disagree": 0, "too_close_to_tell": 2}}, "RPBE against r²SCAN": {"on_each_member's_sign": {"agree": 5, "disagree": 0}, "on_each_pair's_order": {"agree": 8, "disagree": 0, "too_close_to_tell": 2}, "mean_difference": 0.066, "mean_absolute_difference_as_percent_of_the_mean_size": 0.6, "mean_absolute_difference_in_changes_between_members_as_percent_of_their_mean_size": 4.9}, "PBEsol against r²SCAN": {"on_each_member's_sign": {"agree": 5, "disagree": 0}, "on_each_pair's_order": {"agree": 8, "disagree": 0, "too_close_to_tell": 2}, "mean_difference": 0.268, "mean_absolute_difference_as_percent_of_the_mean_size": 2.6, "mean_absolute_difference_in_changes_between_members_as_percent_of_their_mean_size": 9.6}}}, {"quantity": "shift from the substrate's own line, of a surface atom that the species has changed, in eV", "methods_and_checks": ["Plane-wave PAW DFT in VASP 6.6.1, as the difference of total energies with and without a core hole, corrected on a surface for the hole's periodic images. Each functional takes the same structure, which r²SCAN+rVV10 in our DFT code relaxed, mostly from a learned potential's proposal. Each element's binding energies are tied to one measured line, so the functionals' agreement on their size shows little, and it's their changes between members that test them. The runs have a frozen core, and on our test molecules r²SCAN's 2p shifts of Al, Si, P and S were on average 6 to 7% larger than all-electron PySCF's, by up to 0.6 eV, and some metals' were off by as large a share or more. A small shift whose initial- and final-state parts nearly cancel can be off by a larger one. A member with unlike atoms of an element gives the sort that its note names. Unless the quantity names an element, that atom can be of another element from one member to the next, as the one that binds comes first. Outside metals each face has its own zero, its vacuum level, so a change of binding energy between faces includes that of their potentials, and spectra wouldn't show it as it stands. Members can differ in their site and coverage, and their own records have the known errors."], "members": [{"member": "bare Cu(111)", "note": "2p3/2 of surface Cu bonded to 9 Cu, and to O of the species", "r²SCAN": -0.42, "RPBE": -0.41, "PBEsol": -0.41}, {"member": "bare Co(0001)", "note": "2p3/2 of surface Co bonded to 9 Co, and to O of the species; its own record has a doubt", "r²SCAN": 0.16, "RPBE": 0.08, "PBEsol": 0.06}, {"member": "Ru(0001), with a quarter layer of O in hcp hollows (2×2)", "note": "3d5/2 of surface Ru bonded to 9 Ru, and to O of the species", "r²SCAN": -0.07, "RPBE": -0.06, "PBEsol": -0.04}, {"member": "bare TiN(100)", "note": "2p3/2 of surface Ti bonded to 5 N, and to O of the species; its sort is unchecked against measurements", "r²SCAN": 0.51, "RPBE": 0.41, "PBEsol": 0.38}, {"member": "TiN(111), with a full layer of O in the places of the next N, and H on one O in three", "note": "2p3/2 of surface Ti bonded to 3 O, and to 3 O of the species; its sort is unchecked against measurements", "r²SCAN": 1.46, "RPBE": 1.29, "PBEsol": 1.24}, {"member": "hydroxylated monoclinic HfO₂(-111), with 2.3 terminal OH and 2.3 bridging OH per nm²", "note": "4f7/2 of surface Hf bonded to 6 O, and to O of the species; its sort is unchecked against measurements", "r²SCAN": 0.39, "HSE06": 0.48, "PBEsol": 0.35}], "agreement": {"margin": 0.1, "all methods": {"on_each_member's_sign": {"agree": 4, "disagree": 0, "too_close_to_tell": 2}, "on_each_pair's_order": {"agree": 13, "disagree": 0, "too_close_to_tell": 2}}, "PBEsol against r²SCAN": {"on_each_member's_sign": {"agree": 4, "disagree": 0, "too_close_to_tell": 2}, "on_each_pair's_order": {"agree": 13, "disagree": 0, "too_close_to_tell": 2}, "mean_difference": -0.075, "mean_absolute_difference_as_percent_of_the_mean_size": 17.6, "mean_absolute_difference_in_changes_between_members_as_percent_of_their_mean_size": 15.2}, "RPBE against r²SCAN": {"on_each_member's_sign": {"agree": 3, "disagree": 0, "too_close_to_tell": 2}, "on_each_pair's_order": {"agree": 10, "disagree": 0}, "mean_difference": -0.066, "mean_absolute_difference_as_percent_of_the_mean_size": 14.1, "mean_absolute_difference_in_changes_between_members_as_percent_of_their_mean_size": 10.8}}}]}